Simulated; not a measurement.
{"formula": "Ca3In2N4", "space_group": "C2/c", "property": "spin–orbit splittings at the band edges", "method": {"name": "r²SCAN with spin–orbit coupling", "program": "dft", "known_error": "In our tests on 11 semiconductors with no atom heavier than tellurium, r²SCAN's split-off energies were typically 5% under the measured ones (in Carrier and Wei, arXiv:cond-mat/0403409), while its gaps are usually too narrow, and its spin splittings have had only one test against measurement (Sakano et al., arXiv:1205.3005)."}, "notes": ["The bands, and so the gap, were made self-consistent with spin–orbit coupling, with no atom moved.", "The crystal has an inversion, which with time reversal keeps every level twofold, so no band's spins are split.", "The remaining notes are on the crystal's structure and ground state.", "The gap in r²SCAN is typically 20 to 30% too narrow, by our tests."], "values": {"r²SCAN_gap_without_the_coupling_eV": 1.34, "r²SCAN_gap_with_the_coupling_eV": 1.34, "valence_top_at": "Γ", "conduction_bottom_at": "Γ", "valence_spin_splitting_meV": 0, "valence_spin_splitting_coefficient_α_eV_Å": 0, "conduction_spin_splitting_meV": 0, "conduction_spin_splitting_coefficient_α_eV_Å": 0}, "structure": {"cell": {"a": 10.938, "b": 8.686, "c": 5.939, "beta": 90.38}, "sites": [["Ca", "4e", 0, 0.1117, 0.25], ["Ca", "8f", 0.111, 0.3677, 0.9501], ["In", "8f", 0.2005, 0.1203, 0.6151], ["N", "8f", 0.1083, 0.3362, 0.4903], ["N", "8f", 0.1496, 0.0946, 0.9608]], "relaxed_in": "r²SCAN", "starting_structure": "a calculated one from the Alexandria database"}, "ground_state": {"method": "r²SCAN", "program": "dft", "energy_above_hull_meV_per_atom": 91, "magnetic_order": "none"}, "notes_on_the_results": {"notes": ["Without the coupling, the valence edge at Γ has three levels within 264 meV. With it, the second pair of levels there lies 252 meV lower than the first, and the third 269 meV lower. The closest fit to one threefold level has a split-off energy of 21 meV. That doesn't count as a value, since unrelated levels can fit so small an energy by chance.", "Without the coupling, the conduction edge isn't a threefold level that lies clear of the other bands, so it gets no split-off energy."]}, "run_times": {"this_property": ["r²SCAN+SOC single point with band energies (18 atoms, 36 k-points, with a search for the band edges over many further k-points): 20 s on 16 vCPUs (AMD EPYC)."]}}